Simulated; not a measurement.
{"formula": "La2Co3Sn", "space_group": "R-3m", "property": "relaxed structure and formation energy", "method": {"name": "r²SCAN", "program": "dft", "known_error": "On magnetic metals in our tests, it missed measured formation enthalpies by 0.08 eV per atom and volumes by 2% on average. Its competing phases and elements may have used any of our builds. Put on one zero, their energies agreed within 0.13 meV per atom in nine of ten, but about one magnetic run in fifty ended in another state."}, "notes": ["A learned potential took the relaxation's first steps, and DFT finished it. No distortion of lower symmetry was looked for, except any that an order of spins or orbitals brings, so the crystal may be unstable against one.", "The values with spin–orbit coupling rest on a further run, with no atom moved and the spins started along c. All the others leave it out.", "The hull is built from a list of measured and predicted phases of these elements, in the same method. Most of those were relaxed by a learned potential and then loosely by DFT, which in a few left the potential's cell as it was.", "In our tests the cohesive energies of 22 transition metals missed by 0.4 eV per atom on average, and a compound carries its elements' errors in proportion.", "The states at the Fermi level are averaged over about 0.1 eV.", "The formation energy is relative to double hcp La, ferromagnetic fcc Co (lower in r²SCAN than its usual form) and grey Sn.", "Our list of phases has no other structure of this formula, so none was compared.", "r²SCAN puts the magnetic metals Cr, Fe and Co too low in energy beside many of their compounds, so one that has been made can seem unstable, most of all where that element is among its competing phases. In our tests, the formation energies of CoSb, Co₂P, Zr₂Co, HfCo₂, FeGe, FeSi and Cr₃Si lay about 0.1 to 0.2 eV per atom above measured ones, but those of Pt's alloys with Cr or Fe (CrPt₃, FePt, FePt₃ and Fe₃Pt) lay about as far below. r²SCAN puts grey tin, the reference for Sn, about 0.1 eV per atom too far below white tin, the metal (against the real difference in Mehl et al., arXiv:2010.07168). So a metal's formation energy can be about 0.1 eV too high for each Sn atom, as our fit to measured intermetallics also finds, with a wide scatter. That changes its energy above the hull only where elemental Sn is a competing phase.", "r²SCAN can give a metal moments that are too large, or that the real one lacks, and can choose the wrong order."], "caution": "Some of these results are doubtful; see the notes after them.", "structure": {"cell": {"a": 5.419, "c": 14.192}, "sites": [["La", "6c", 0, 0, 0.3893], ["Co", "9d", 0.5, 0, 0.5], ["Sn", "3a", 0, 0, 0]], "relaxed_in": "r²SCAN", "before_relaxation": {"source": "a guess, made by putting other elements into a known structure and scaling its cell", "space_group": "R-3m", "cell": {"a": 5.624, "c": 12.24}, "sites": [["La", "6c", 0, 0, 0.3752], ["Co", "9d", 0.5, 0, 0.5], ["Sn", "3a", 0, 0, 0]]}}, "values": {"formation_energy_eV_per_atom": -0.072, "energy_above_hull_meV_per_atom": 309, "cohesive_energy_eV_per_atom": 4.29, "band_gap_eV": 0.0, "states_at_fermi_level_per_eV_per_atom": 0.72, "unenhanced_sommerfeld_coefficient_mJ_per_K2_per_mol_of_atoms": 1.7, "density_g_per_cm3": 7.91, "volume_Å3_per_atom": 20.05, "magnetic_order": "ferromagnetic", "kind_of_order_is_decided_in_this_method": true, "net_moment_μB_per_formula_unit": 3.79, "formation_energy_with_spin_orbit_eV_per_atom": -0.074, "band_gap_with_spin_orbit_eV": 0.0, "states_at_fermi_level_with_spin_orbit_per_eV_per_atom": 0.74, "dimensions_of_bonding": 3, "is_polar": false, "nearest_neighbours_Å": {"Co–Co": 2.71, "Co–Sn": 2.84, "La–Co": 3.13}, "neighbours": {"La": "9 Co (6 at 3.13 and 3 at 3.53 Å), 4 La (1 at 3.14 and 3 at 3.51 Å) and 3 Sn at 3.23 Å", "Co": "4 Co at 2.71 Å, 2 Sn at 2.84 Å and 6 La (4 at 3.13 and 2 at 3.53 Å) [icosahedron]", "Sn": "6 Co at 2.84 Å and 6 La at 3.23 Å [icosahedron]"}, "lowest_mixture_of_other_formulas": [{"formula": "Co", "share_of_atoms": 0.452}, {"formula": "La5CoSn2", "space_group": "Pbam", "share_of_atoms": 0.381, "formation_energy_eV_per_atom": -0.593, "structure_is_by_analogy": true}, {"formula": "La4Sn3", "space_group": "I-43d", "share_of_atoms": 0.167, "formation_energy_eV_per_atom": -0.931, "structure_is_by_analogy": true}], "energy_above_that_mixture_meV_per_atom": 309}, "notes_on_the_results": {"notes": ["The crystal's relaxation moved far from the starting structure."]}, "run_times": {"relaxation_and_ground_state": ["The learned potential PET-OMat, first guess at the structure, which DFT may not use (6 atoms): 13 s on 4 vCPUs (AMD EPYC).", "r²SCAN single point, 13 runs: from 9 s (6 atoms, 320 k-points, light settings) to 42 s (6 atoms, 800 k-points, spin-polarised) on 4 vCPUs (AMD EPYC), summing to 4.0 min.", "r²SCAN single point, 10 runs (spin-polarised): from 12 s (24 atoms, 100 k-points, light settings) to 38 s (24 atoms, 200 k-points) on 16 vCPUs (AMD EPYC), summing to 3.3 min.", "r²SCAN relaxation, 6 runs (spin-polarised): from 8 s (6 atoms, 7×7×7 k-mesh, 2 steps) to 35 s (6 atoms, 336 k-points, 9 steps) on 16 vCPUs (AMD EPYC), summing to 2.3 min.", "r²SCAN single point with band energies (6 atoms, 800 k-points, bands at 189 k-points, spin-polarised): 16 s on 16 vCPUs (AMD EPYC).", "r²SCAN single point with density of states (6 atoms, 196 k-points, 1,568-point k-mesh for the density of states, spin-polarised): 12 s on 16 vCPUs (AMD EPYC).", "r²SCAN+SOC single point with density of states (6 atoms, 196 k-points, 1,568-point k-mesh for the density of states): 27 s on 16 vCPUs (AMD EPYC).", "Together these used 2.0 vCPU-hours."]}}